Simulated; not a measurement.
{"formula": "Co2FeF6", "space_group": "P4_2/mnm", "property": "refractive index and optical absorption", "method": {"name": "r²SCAN+U by independent particles, moved to HSE06's gap, without excitons, local fields, phonons or spin–orbit coupling", "program": "dft", "known_error": "We have no test on magnets, and in our tests on 54 other crystals with direct gaps over 1.2 eV, it missed the refractive index measured below the gap by 3% on average."}, "notes": ["In a magnet one shift for all transitions is crude, and those within an ion's own shell, which colour many such crystals, are missing.", "The onsets share the error of HSE06's gap. In our tests on 44 magnetic insulators of 3d metals, HSE06 missed the measured gap, mostly an edge of absorption, by 0.7 eV on average, and was usually too wide.", "The remaining notes are on the crystal's structure and ground state.", "In our tests on five chlorides and bromides, the gap in r²SCAN with a U was up to 1.5 eV too narrow. We have tested no fluoride, whose gap may be several eV too narrow.", "r²SCAN+U can choose the wrong magnetic order, or give one to a crystal that really has none."], "values": {"refractive_index_at_long_wavelengths": 1.55, "electronic_permittivity": 2.39, "refractive_index_at_589_nm": 1.56, "refractive_index_at_589_nm_by_polarisation": {"across c": 1.55, "along c": 1.57}, "birefringence_at_long_wavelengths": 0.014, "birefringence_at_589_nm": 0.014, "abbe_number": 62, "onset_of_direct_absorption_at_1_per_μm_eV": 4.74, "onset_above_band_gap_eV": 1.2, "onset_of_direct_absorption_at_10_per_μm_eV": 6.73, "direct_absorption_at_589_nm_per_μm": 0, "efficiency_of_an_ideal_solar_cell_0.5_μm_thick_by_direct_absorption_percent": 0.0}, "structure": {"cell": {"a": 4.693, "c": 9.689}, "sites": [["Co", "4e", 0, 0, 0.3332], ["Fe", "2a", 0, 0, 0], ["F", "4f", 0.3043, 0.3043, 0], ["F", "8j", 0.3024, 0.3024, 0.3305]], "relaxed_in": "r²SCAN+U (U = 2.3 eV on Co and 2.5 eV on Fe)", "starting_structure": "a guess, made by putting other elements into another crystal's structure, and relaxing or resizing it with learned potentials"}, "ground_state": {"method": "r²SCAN+U", "program": "dft", "energy_above_hull_meV_per_atom": 2, "magnetic_order": "antiferromagnetic"}, "notes_on_the_results": {"notes": ["Every transition is moved up by 0.91 eV, which makes the least direct gap 3.54 eV, as in HSE06. That is also its band gap.", "The transition across r²SCAN+U's least direct gap, at A, is forbidden or nearly so: its Kane energy 2|p|²/m is under 0.01 eV. No transition at that point up to 3.0 eV higher has a mean Kane energy of 1 eV.", "Direct absorption that is under 1 per μm, but can still matter in a thick piece, begins at the least direct gap of 3.54 eV.", "Some polarisation reaches 1 per μm at 4.59 eV, and each has done so by 5.75 eV. But they don't all reach it at once until 5.99 eV. By axis, it is first reached at 5.75 eV across c and 4.59 eV along c.", "Up to 11 eV, the mean ε₂, smoothed by 0.1 eV, has peaks of 1.0 at 7.2 eV, 1.1 at 8.0 eV and 2.1 at 10.2 eV."]}, "run_times": {"this_property": ["HSE06 single point with band energies (18 atoms, 75 k-points, bands at 5 k-points, spin-polarised): 59 s on 16 vCPUs (AMD EPYC).", "r²SCAN+U single point with independent-particle optics (18 atoms, 192 k-points, 48-point k-mesh for the optics, 171 bands, k·p interpolation between the k-points, spin-polarised): 56 s on 16 vCPUs (AMD EPYC).", "r²SCAN+U single point with independent-particle optics (18 atoms, 192 k-points, 1 k-point for the optics, 58 empty bands, spin-polarised): 33 s on 16 vCPUs (AMD EPYC).", "Together these used 39 vCPU-minutes."]}}